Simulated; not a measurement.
{"formula": "C8H28Cu2N12O6S6", "space_group": "P-1", "property": "band gap", "method": {"name": "HSE06, without phonons or spin–orbit coupling, but for the values that name the coupling", "program": "dft", "known_error": ""}, "notes": ["Coordinates of k are in the reciprocal axes of the conventional cell."], "values": {"band_gap_eV": 3.29, "gap_type": "direct", "valence_top_at": "zone-boundary point k = (0.5, −0.5, 0)", "conduction_bottom_at": "zone-boundary point k = (0.5, −0.5, 0)", "least_direct_gap_eV": 3.29, "band_gap_with_spin_orbit_eV": 3.28}, "structure": {"cell": {"a": 5.714, "b": 9.5, "c": 11.888, "alpha": 96.48, "beta": 92.31, "gamma": 102.47}, "sites": [["Cu", "2i", 0.0129, 0.047, 0.402], ["C", "2i", 0.0374, 0.1077, 0.8606], ["C", "2i", 0.0941, 0.3379, 0.2864], ["C", "2i", 0.3007, 0.2686, 0.6288], ["C", "2i", 0.4152, 0.5478, 0.98], ["O", "2i", 0.3023, 0.604, 0.053], ["O", "2i", 0.4127, 0.138, 0.0898], ["O", "2i", 0.4075, 0.5616, 0.8749], ["N", "2i", 0.0256, 0.2066, 0.9477], ["N", "2i", 0.0541, 0.4181, 0.2058], ["N", "2i", 0.1488, 0.3502, 0.6036], ["N", "2i", 0.2039, 0.0307, 0.8669], ["N", "2i", 0.3187, 0.3399, 0.3208], ["N", "2i", 0.4404, 0.3041, 0.7238], ["H", "2i", 0.0309, 0.3146, 0.5347], ["H", "2i", 0.1094, 0.4245, 0.6634], ["H", "2i", 0.1039, 0.7344, 0.0517], ["H", "2i", 0.1173, 0.5895, 0.8265], ["H", "2i", 0.1295, 0.2082, 0.0194], ["H", "2i", 0.1901, 0.4781, 0.1667], ["H", "2i", 0.2135, 0.954, 0.8018], ["H", "2i", 0.3185, 0.0467, 0.9371], ["H", "2i", 0.3502, 0.2733, 0.3779], ["H", "2i", 0.3666, 0.0891, 0.1562], ["H", "2i", 0.4266, 0.3877, 0.7833], ["H", "2i", 0.456, 0.3859, 0.2765], ["H", "2i", 0.4473, 0.7607, 0.2572], ["H", "2i", 0.5096, 0.2337, 0.1176], ["S", "2i", 0.145, 0.7628, 0.6523], ["S", "2i", 0.1637, 0.9205, 0.2568], ["S", "2i", 0.328, 0.117, 0.5385]], "relaxed_in": "r²SCAN+rVV10", "starting_structure": "a calculated one from the Materials Cloud three-dimensional crystals database, as copied in the data set Massive Atomic Diversity"}, "ground_state": {"method": "r²SCAN+rVV10", "program": "dft", "energy_above_hull_meV_per_atom": 53, "band_gap_eV": 2.03, "magnetic_order": "none"}, "notes_on_the_results": {"notes": ["The conduction bands are as low at the zone-boundary point k = (0.5, −0.5, 0.5), to within 0.01 eV.", "The gap with spin–orbit coupling is HSE06's, less the 0.01 eV that the coupling takes from the gap in r²SCAN on this structure."]}, "run_times": {"this_property": ["HSE06 single point with band energies (62 atoms, 16 k-points, bands at 4 k-points): 42 s on 32 vCPUs (Intel Xeon).", "r²SCAN single point, 2 runs (62 atoms): 7 s (16 k-points) and 19 s (80 k-points) on 16 vCPUs (AMD EPYC).", "r²SCAN single point with band energies, 2 runs (62 atoms, 16 k-points): 14 s (bands at 53 k-points) and 17 s (bands at 16 k-points) on 16 vCPUs.", "r²SCAN+SOC single point with band energies (62 atoms, 16 k-points, with a search for the band edges over many further k-points): 33 s on 16 vCPUs (AMD EPYC).", "Together these used 46 vCPU-minutes.", "Of these, the runs added for a study of the band edges with spin–orbit coupling (methods run: r²SCAN, r²SCAN+SOC) used 24 vCPU-minutes.", "A calculation may also rest on runs that weren't added for it."]}}